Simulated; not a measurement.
{"formula": "CaAg11Al", "space_group": "C2/m", "property": "optical response and colour of a metal", "method": {"name": "r²SCAN", "program": "dft", "known_error": "In our tests on 21 metals, its reflectance near 633 nm missed the measured one by 4 percentage points in the median, but by 19 to 28 in copper, TiN and AuAl₂, and in an earlier test by 38 in VN."}, "notes": ["The spectrum is that of independent particles, without local fields or spin–orbit coupling. The free electrons' damping isn't calculated, but taken as 0.1 eV. The transitions between bands are smeared by 0.1 eV, and their lifetimes, which would smooth peaks and dips, are left out.", "A reflectance is a flat surface's at normal incidence, and the colour is that of its mirror reflection in daylight. They and ε are means over polarisations. The film is free-standing and has that mean ε, and the sunlight is AM1.5G. The sphere is far smaller than the wavelength, and a value for a range is a mean over photon energy.", "r²SCAN puts the filled d bands of Ag too high, so any transitions from them begin too low, in a true metal by some tenths of an eV.", "The lowest plasmon is taken as the first energy at which ε₁ rises through zero with an ε₂ under 2, or under 5 if that zero is sharp. The strongest peak of energy loss can lie far higher."], "structure": {"cell": {"a": 5.397, "b": 13.416, "c": 7.152, "beta": 110.47}, "sites": [["Ca", "2a", 0, 0, 0], ["Ag", "2c", 0, 0, 0.5], ["Ag", "4e", 0.25, 0.25, 0], ["Ag", "8j", 0.0957, 0.3929, 0.2203], ["Ag", "8j", 0.1705, 0.1751, 0.3539], ["Al", "2d", 0, 0.5, 0.5]], "relaxed_in": "r²SCAN", "starting_structure": "a calculated one from the Alexandria database"}, "values": {"unscreened_plasma_energy_of_free_electrons_eV": 5.72, "least_unscreened_plasma_energy_over_polarisations_eV": 5.11, "polarisation_of_plasmon_and_onset": "in the direction in which the crystal conducts best", "lowest_plasmon_eV": 7.52, "interband_onset_eV": null, "reflectance_percent": {"450 nm": 77, "550 nm": 82, "633 nm": 83, "650 nm": 84}, "permittivity_at_633_nm": {"ε1": -18, "ε2": 8.4}, "interband_ε2": {"0.5 eV": 110, "0.75 eV": 64, "1 eV": 42, "1.25 eV": 24, "1.5 eV": 17, "2 eV": 7.5, "3 eV": 2.5, "5 eV": 4.1}, "plasmonic_quality_−ε1/ε2_at_633_nm": 2.2, "colour_CIELAB": {"L*": 93, "a*": 0, "b*": 4, "C*": 4}, "sunlight_absorbed_by_an_opaque_piece_percent": 18, "daylight_through_a_10_nm_film_percent": 40, "width_of_hyperbolic_range_eV": 0.0, "absorption_of_a_small_sphere_in_water_um2_per_um3": {"400 to 700 nm": 28, "700 to 1350 nm": 2.1}, "mean_interband_ε2_from_800_to_2500_nm": 47}, "ground_state": {"method": "r²SCAN", "program": "dft", "energy_above_hull_meV_per_atom": 15, "magnetic_order": "none"}, "notes_on_the_results": {"notes": ["The free electrons' plasma energy is 5.72 eV (6.1 along b, 5.9 at 13° from c and 5.1 at 34° from a). The plasmon is given for light polarised in the direction in which the crystal conducts best. That polarisation's ε₁ first rises through zero at 3.74 eV, but with an ε₂ of 3.0 that is too damped to count as a plasmon. With such a loss a zero counts only if its width is under a fifth of its energy, and this one's width is 2.35 eV. The lowest zero that is sharp, or has little loss, is the plasmon at 7.52 eV.", "Up to 8 eV, the mean ε₂ of the transitions between bands has a local peak of 4.6 at 4.3 eV. For light polarised in the direction in which the crystal conducts best, the ε₂ of the transitions between bands is already over 1 at 0.3 eV, the lowest energy that is looked at, so no onset is given. A clear window, in which it stays under 1 just above the plasmon, is looked for only where the plasmon lies under 5 eV.", "At 633 nm, depending on the polarisation, the reflectance runs from 82 to 85%, a contrast of 3 points.", "Between 0.5 and 5 eV, a small sphere of it in water absorbs with its most prominent peak at 3.24 eV, where its cross-section for each volume is 155 μm² per μm³ and ε is −3.3 + 1.8i for the polarisation that absorbs most. The sphere's plasmon needs ε₁ near −3.5 and a small ε₂.", "From 3.74 eV to 4.25 eV, ε₁ is negative for one polarisation and positive for another, and that is the widest of several such stretches. But to count as hyperbolic it has to be larger in size than ε₂ in both, and no such range is 0.05 eV wide. Within that stretch it comes nearest at 3.99 eV, where ε is −0.83 + 4.4i at 7° from a and 0.30 + 3.9i along b."]}, "run_times": {"this_property": ["r²SCAN single point with independent-particle optics (13 atoms, 288 k-points, 189 bands, k·p interpolation between the k-points): 89 s on 16 vCPUs (AMD EPYC)."]}}